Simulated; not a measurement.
{"formula": "VMo2Rh9", "space_group": "P4/mmm", "property": "orbital make-up of the electronic states", "method": {"name": "r²SCAN, with Löwdin's projections of the states", "program": "our DFT code", "known_error": "In our tests on 61 crystals, our DFT code and VASP agreed within 0.05 eV on a centre and 1 point on a share nine times in ten, but another choice of orbitals often changes a share by 10 to 60% of itself, and typically moves a centre by 0.1 eV, or by 0.3 for an early metal's d and 0.7 for a metal's p."}, "notes": ["Our DFT code projects the states on free atoms' orbitals, made orthogonal by Löwdin's method, and our own script averages over energy, so counts and shares are approximate.", "A shell's centre is the mean energy of the middle 80% of its filled states, over all its element's atoms, and its marks are the means around their 10% and 90% points. Its count includes its share of the bonds, so a formally empty shell has one too.", "Energies are from the Fermi level, and states are counted down to −12 eV, or −17 for V 3d and Mo 4d. A shell may have gaps between its marks, so its centre is a mean and needn't be a level. Weight in a distant band can pull a mark far out, and the centre too.", "Densities of states are of both spins, and are converged to about 5%, except beside narrow peaks and in dips. Those at the Fermi level are averaged over about 0.1 eV, so beside a steep edge they take in its tail.", "The rest of the states lies in shells that aren't named, such as most elements' outer s, or in no orbital, as between the atoms. Most metals' empty p shells aren't projected on, so their neighbours' counts and shares take in part of that weight."], "values": {"filled_shells": {"V 3d": {"electrons_per_atom": 3.7, "centre_eV": -2.55, "lower_mark_eV": -5.2, "upper_mark_eV": -0.6}, "Mo 4d": {"electrons_per_atom": 5.0, "centre_eV": -3.54, "lower_mark_eV": -5.9, "upper_mark_eV": -1.0}, "Rh 4d": {"electrons_per_atom": 8.2, "centre_eV": -3.37, "lower_mark_eV": -5.6, "upper_mark_eV": -1.1}}, "states_at_the_fermi_level_per_eV_per_atom": 0.68, "mean_states_per_eV_per_atom_in_ranges_from_the_fermi_level": {"−1.5 to 0 eV": 0.86, "−0.3 to 0 eV": 0.55, "0 to 0.3 eV": 1.04, "0 to 1.5 eV": 1.3}, "shares_at_the_fermi_level_percent": {"Rh 4d": 63, "Mo 4d": 21, "V 3d": 10, "the rest": 5}, "states_at_the_fermi_level_per_eV_per_atom_of_its_element": {"V 3d": 0.86, "Mo 4d": 0.87, "Rh 4d": 0.58}}, "structure": {"cell": {"a": 3.811, "c": 11.438}, "sites": [["V", "1a", 0, 0, 0], ["Mo", "2g", 0, 0, 0.33], ["Rh", "1c", 0.5, 0.5, 0], ["Rh", "2e", 0, 0.5, 0.5], ["Rh", "2h", 0.5, 0.5, 0.3331], ["Rh", "4i", 0, 0.5, 0.1646]], "relaxed_in": "r²SCAN", "starting_structure": "a calculated one from the Alexandria database"}, "ground_state": {"method": "r²SCAN", "program": "our DFT code", "energy_above_hull_meV_per_atom": 41, "magnetic_order": "none"}, "notes_on_the_results": {"notes": ["Within 1.5 eV of the Fermi level the density of states, per eV and atom and averaged over about 0.1 eV, is highest (1.63) at +0.45 eV. Within 1.5 eV of the Fermi level it is lowest (0.53) at −0.25 eV."]}, "run_times": {"this_property": ["Our DFT code, r²SCAN single point with density of states (12 atoms, 243 k-points, 1,734-point k-mesh for the density of states): 22 s on 16 vCPUs (Intel Xeon)."]}}